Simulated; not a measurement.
{"formula": "Ag6Si2O7", "space_group": "C2/m", "property": "Bader charges", "method": {"name": "r²SCAN, with Bader's analysis of the density", "program": "our DFT code", "known_error": "In our tests on over 100 crystals, our DFT code's and VASP's mean charges of an element differed by 0.01 e in the median, and by about 0.3 e at most, in perchlorates, where our DFT code's match a calculation with all the electrons."}, "notes": ["Sites are numbered by element in the order of the structure's list, and are given only where an element's atoms differ by 0.05 e or more.", "A Bader charge is not an oxidation state: in a salt it's usually smaller, and in an alloy it also counts how the atoms share the space.", "Our own script averages the atoms' charges, and gives any maximum of the density on a bond between two like atoms of a non-metal or metalloid to those atoms.", "The remaining notes are on the crystal's structure and ground state.", "r²SCAN puts Cu's and Ag's filled d levels too high, so such a compound's gap is typically 0.8 to 1.5 eV too narrow, and can close."], "values": {"mean_charges_e": {"Ag": 0.61, "Si": 3.31, "O": -1.47}, "charges_of_unlike_sites_e": {"Ag1": 0.56, "Ag2": 0.6, "Ag3": 0.61, "Ag4": 0.6, "Ag5": 0.64, "O1": -1.7, "O2": -1.67, "O3": -1.41, "O4": -1.42, "O5": -1.43, "O6": -1.44, "O7": -1.44, "O8": -1.43}, "mean_basin_volumes_Å3": {"Ag": 19.0, "Si": 2.8, "O": 13.4}}, "structure": {"cell": {"a": 12.829, "b": 9.782, "c": 10.599, "beta": 105.9}, "sites": [["Ag", "4i", 0.4616, 0, 0.6298], ["Ag", "8j", 0.0065, 0.1529, 0.342], ["Ag", "8j", 0.0812, 0.3585, 0.1442], ["Ag", "8j", 0.1853, 0.1795, 0.8666], ["Ag", "8j", 0.2253, 0.3253, 0.6252], ["Si", "4i", 0.1052, 0, 0.1267], ["Si", "4i", 0.1997, 0, 0.6136], ["Si", "4i", 0.344, 0, 0.1244], ["O", "2a", 0, 0, 0], ["O", "4i", 0.2097, 0, 0.0651], ["O", "4i", 0.2482, 0, 0.7758], ["O", "4i", 0.2978, 0, 0.5423], ["O", "4i", 0.373, 0, 0.2842], ["O", "8j", 0.1103, 0.1363, 0.2144], ["O", "8j", 0.1131, 0.3613, 0.9307], ["O", "8j", 0.1253, 0.1367, 0.5665]], "relaxed_in": "r²SCAN", "starting_structure": "a measured one from the Crystallography Open Database"}, "ground_state": {"method": "r²SCAN", "program": "our DFT code", "energy_above_hull_meV_per_atom": 23, "magnetic_order": "none"}, "run_times": {"this_property": ["Our DFT code, r²SCAN single point with Bader charges (45 atoms, 64 k-points): 46 s on 16 vCPUs (AMD EPYC)."]}}